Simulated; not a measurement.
{"formula": "Li2CO3", "space_group": "C2/c", "property": "the electronic and static permittivities, Born charges and optical vibrations at Γ", "method": {"name": "the dielectric response, starting from the crystal as relaxed in B3LYP", "program": "our DFT code", "run_in": "B3LYP", "as_run": ["Our DFT code calculated the response to a field and the vibrations at Γ by perturbation theory in B3LYP, for the relaxed crystal. The force constants come from a coarser k-mesh than usual, and are corrected by the change that r²SCAN shows between the two."], "by_quantity": ["birefringence: B3LYP, of the electrons alone, at long wavelengths; in size", "refractive index: B3LYP, of the electrons alone, at long wavelengths"], "in_general": "Perturbation theory gives the electronic permittivity and, except in most magnets, the Born charges. Where it can't take the ground state's functional, another stands in. Harmonic vibrations give the ions' part. Against measurements, r²SCAN's electronic permittivity was typically 5% off (HSE06's 2%), at worst 31% high or 66% low, and the top frequency 3%. Across 120 crystals, r²SCAN's static permittivity was typically 4% off below 20, and 21% above. Our DFT code gives the electrons' response and force constants. A repeat uses VASP. Our own scripts take slopes where runs give only forces or Berry phases, impose symmetry and sum rules, find the modes, and apply Gonze and Lee's formulas."}, "notes": ["Our DFT code calculated the response to a field and the vibrations at Γ by perturbation theory in B3LYP, for the relaxed crystal. The force constants come from a coarser k-mesh than usual, and are corrected by the change that r²SCAN shows between the two."], "values": {"electronic_permittivity": 2.26, "static_permittivity": 5.2, "refractive_index": 1.505, "birefringence": 0.14, "lowest_optical_vibration_at_Γ_in_cm⁻¹": 102, "highest_vibration_at_Γ_without_the_longitudinal_shift_in_cm⁻¹": 1488, "highest_vibration_at_Γ_with_the_longitudinal_shift_in_cm⁻¹": 1627}, "structure": {"cell": {"a": 8.308, "b": 4.969, "c": 6.313, "beta": 114.19}, "sites": [["Li", "8f", 0.1983, 0.0522, 0.3392], ["C", "4e", 0, 0.5669, 0.25], ["O", "4e", 0, 0.8225, 0.25], ["O", "8f", 0.1472, 0.4367, 0.3146]], "relaxed_in": "B3LYP", "starting_structure": "a measured one from the Crystallography Open Database"}, "notes_on_the_results": {"notes": ["Electronic permittivity ε∞, with the ions held: 2.40 along b, and from 1.99 to 2.40 in the plane of a and c, with a mean of 2.26. Well below the gap and above the vibrations, the mean gives a refractive index of 1.505, and the birefringence is 0.140.", "Born charges in e, as means over directions: Li +1.06, C +2.10 (principal values +0.49, +2.88 and +2.94), O1 −1.38 (principal values −2.29, −1.15 and −0.70), O2 −1.42 (principal values −2.34, −1.05 and −0.87).", "Static permittivity, with the ions free and the cell held: 4.85 along b, and from 4.98 to 5.91 in the plane of a and c, with a mean of 5.25. Of the 2.98 that the ions add to the mean, 0.75 comes from the vibration at 329 cm⁻¹ (kinetic energy 66% Li and 30% O), 0.41 from that at 152 cm⁻¹ (88% O and 12% Li) and 0.37 from that at 494 cm⁻¹ (84% Li and 14% O). The polar vibrations' mean frequency, weighted by what each adds and taken over inverse squares, is 297 cm⁻¹.", "Optical vibrations at Γ, without the longitudinal shift, run from 102 to 1488 cm⁻¹, and number 33. The lowest one's kinetic energy is 77% O and 14% C, and the highest one's 73% C and 27% O. With the field that a long polar wave brings, the highest frequency in any direction is 1627 cm⁻¹."]}, "run_times": {"this_calculation": ["Our DFT code, B3LYP DFPT Γ-point phonons with their ground state (12 atoms, 60 k-points): 26 min on 16 vCPUs (Intel Xeon).", "Our DFT code, r²SCAN DFPT Γ-point phonons with their ground state, 2 runs (12 atoms): 71 s (60 k-points) and 87 s (72 k-points) on 16 vCPUs (Intel Xeon).", "Our DFT code, B3LYP single point (12 atoms, 24 k-points): 10 s on 16 vCPUs (Intel Xeon).", "Our DFT code, B3LYP DFPT permittivity and Born charges with their ground state (12 atoms, 24 k-points): 55 s on 16 vCPUs (AMD EPYC).", "Together these used 7.9 vCPU-hours."]}}